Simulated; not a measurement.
{"material": "amorphous SnO₂", "defect": "H in place of O", "method": "These results are calculated by density functional theory, in the hybrid HSE06 unless a key names another functional. The film is modelled by 6 periodic cells, with no surface, which were chosen from 8 for a low energy and a wide gap. First the learned potential PET-MAD-S 1.6 quenched them from the melt at about 60 K/ps, with springs to keep hot anions from pairing. r²SCAN then aged each by keeping whichever of over 100 local disturbances lowered it, and r²SCAN+rVV10 relaxed it to zero stress. Plain r²SCAN then relaxed its atoms once more. Each site is a random O atom of a cell. The film only relaxes about the defect, and isn't melted or annealed with it, so an impurity that was there during growth may be bonded otherwise. Our plane-wave PAW DFT code relaxed each charge at fixed volume and spin, first in r²SCAN (500 eV) from distorted starts and from the neighbouring charges' structures, and then in HSE06 (450 eV) from the best of those, at the k-point (¼, ¼, ¼), with Γ too for the band edges. Spin–orbit coupling and zero-point motion are left out. Charged cells have Kumagai and Oba's correction, and vertical levels that of Gake et al., both in our own code, with the film's dielectric constants from perturbation theory in r²SCAN, at Γ in one to three of its cells.", "known_error": "In our tests, mostly on vacancies, H and main-group guests in oxides and nitrides, a site's thermodynamic level in HSE06 moved by 0.05 eV in VASP at the same structures (root mean square), by 0.2 in a cell four times as large, and by 0.2 with 60% more starts, which moved a mean of six sites by 0.1. Most hardly moved, and a few by 1 eV or more. Those starts moved HSE06's vertical levels by 0.4 eV, and formation energies in both HSE06 and r²SCAN by 0.2, apart from two sites in Si₃N₄. Where we compared them, HSE06's gaps of such cells lay from about 1.5 eV under measured ones (SiO₂ and AlN) to about 1 over (Nb₂O₅), so whether a level near an edge is in a real film's gap isn't settled.", "check_against_measurements": "In HSE06, eleven vertical levels in amorphous oxides were 0.9 eV from measured absorption, photoemission and detrapping energies (root mean square), which misses our bar of 0.6, though an absorption also has the attraction that these leave out. The error in a change was 1.2 eV, against 2.1 for predicting none. HSE06's thermodynamic levels in two silicate glasses failed against redox potentials in melts: under 80% of pairs were in order, and changes were worse than predicting none. A melt compensates each charge and these cells don't, and the errors follow the defect's charge, by about 1 eV for each unit.", "definitions": "A level is the Fermi level at which two relaxed charges are equal in energy, whatever barrier lies between them. A vertical level keeps the atoms of its first charge, and has no attraction between electron and hole. Each method's edges are its own highest filled and lowest empty levels of the same cell with nothing added. They can be tail states, and they and the film's own traps can lie on the miscoordinated atoms that a fast quench leaves. U is the level at which a charge gains an electron less that at which it loses one. It is given only at sites where every carrier is on or beside the defect, so its mean needn't be the difference of the mean levels. A carrier counts as spread if under about half of it lies in a sphere of 15 atoms' volume. So small a cell can't hold a shallow, hydrogen-like state. A state with no unpaired electron is spin-restricted. Each method has its own state of each charge, which is the lowest that it found, except that one with a spread carrier has to be 0.7 eV lower to count, and one with a carrier trapped elsewhere 0.5 eV. Charges that weren't tried can be lower, as the film itself can trap further carriers. A bond is any contact within 0.45 Å of the covalent radii's sum that no third atom bridges at over 80°. Formation energies have the Fermi level at the method's own valence edge, and exchange atoms with H₂ molecules and O₂ molecules. They leave out what the glass itself gained, where undoing the defect shows a gain. An atom's spin or share is that in its Voronoi cell.", "charges_tried": ["+1", "0", "−1"], "site": "3 of 6", "place_angstrom": [4.28, 8.81, 1.6], "bonds_of_the_O_that_was_there_in_r2scan": "Sn at 2.04, Sn at 2.06, Sn at 2.21 Å", "the_host_cells_atoms_by_number_of_bonds_in_r2scan": {"O": {"2": 6, "3": 63, "4": 1}, "Sn": {"5": 7, "6": 26, "7": 2}}, "structure_before_relaxing_made_from_the_r2scan_host": {"lattice_angstrom": [[11.055, -0.029, 0.294], [-0.033, 10.935, 0.009], [0.3, 0.011, 10.992]], "positions_angstrom": {"O1": [2.7, 7.37, 2.91], "O2": [2.78, 3.49, 9.49], "O3": [1.18, 5.95, 7.77], "O4": [7.9, 0.56, 2.01], "O5": [6.84, 5.52, 5.98], "O6": [4.8, 1.74, 8.73], "O7": [2.61, 1.46, 0.22], "O8": [8.23, 10.65, 9.56], "O9": [5.56, 3.01, 2.91], "O10": [2.59, 2.99, 2.46], "O11": [0.61, 1.98, 4.52], "O12": [7.83, 2.96, 0.97], "O13": [1.97, 9.09, 0.44], "O14": [7.21, 7.08, 8.13], "O15": [4.06, 9.74, 4.47], "O16": [9.7, 3.33, 2.94], "O17": [9.35, 5.8, 1.51], "O18": [0.13, 1.37, 2.03], "O19": [7.12, 10.46, 4.66], "O20": [9.08, 8.6, 1.82], "O21": [10.06, 2.0, 10.49], "O22": [0.79, 4.03, 0.92], "O23": [5.97, 6.22, 0.98], "O24": [1.01, 0.75, 8.56], "O25": [7.3, 2.16, 9.53], "O26": [8.16, 2.06, 5.32], "O27": [6.03, 9.34, 8.86], "O28": [4.52, 7.63, 10.32], "O29": [3.42, 7.42, 5.32], "O30": [0.66, 7.01, 1.48], "O31": [7.35, 5.45, 2.99], "O32": [8.42, 9.14, 6.77], "O33": [9.36, 4.67, 5.61], "O34": [11.0, 7.51, 10.44], "O35": [6.04, 3.33, 7.26], "O36": [6.68, 8.38, 2.82], "O37": [2.47, 0.24, 2.85], "O38": [9.8, 6.7, 7.44], "O39": [1.32, 10.71, 5.54], "O40": [7.27, 4.78, 9.84], "O41": [4.96, 6.11, 3.9], "O42": [10.12, 9.22, 8.73], "O43": [9.99, 0.81, 7.36], "O44": [6.08, 8.06, 5.68], "O45": [10.35, 4.78, 9.79], "O46": [9.61, 10.64, 4.34], "O47": [6.77, 0.32, 7.13], "O48": [5.82, 0.34, 11.05], "O49": [1.97, 8.74, 7.93], "O50": [0.37, 9.19, 2.78], "O51": [0.8, 8.02, 5.4], "O52": [0.29, 5.29, 3.59], "O53": [10.34, 10.58, 0.36], "O54": [3.63, 10.47, 9.78], "O55": [4.91, 3.15, 0.35], "O56": [4.92, 1.18, 5.28], "O57": [8.94, 3.64, 7.96], "O58": [3.32, 3.18, 4.81], "O59": [4.87, 0.6, 2.34], "O60": [3.58, 5.29, 1.36], "O61": [2.79, 1.67, 7.18], "O62": [4.0, 9.92, 7.06], "O63": [9.13, 7.14, 4.39], "O64": [0.76, 3.43, 7.0], "O65": [2.23, 6.09, 10.35], "O66": [4.82, 5.15, 9.44], "O67": [7.8, 7.72, 10.59], "O68": [3.83, 4.72, 6.84], "O69": [4.14, 7.02, 7.84], "Sn70": [6.36, 0.38, 9.14], "Sn71": [0.6, 0.09, 3.59], "Sn72": [5.4, 4.9, 2.38], "Sn73": [7.77, 3.66, 6.32], "Sn74": [5.52, 10.23, 5.81], "Sn75": [8.55, 0.24, 6.04], "Sn76": [9.24, 5.21, 3.61], "Sn77": [0.81, 7.29, 3.57], "Sn78": [3.79, 1.7, 3.6], "Sn79": [10.53, 4.81, 7.51], "Sn80": [4.91, 6.32, 6.04], "Sn81": [0.67, 3.3, 2.94], "Sn82": [11.03, 5.66, 0.33], "Sn83": [9.44, 1.77, 1.52], "Sn84": [8.13, 9.8, 3.11], "Sn85": [8.03, 7.24, 6.11], "Sn86": [2.89, 7.26, 0.87], "Sn87": [6.24, 6.55, 9.92], "Sn88": [2.47, 9.07, 5.92], "Sn89": [3.48, 10.6, 0.98], "Sn90": [10.24, 0.2, 9.46], "Sn91": [7.72, 7.06, 1.58], "Sn92": [4.29, 2.73, 6.44], "Sn93": [2.8, 3.56, 0.54], "Sn94": [4.01, 8.82, 8.76], "Sn95": [5.76, 3.44, 9.37], "Sn96": [8.09, 8.77, 8.82], "Sn97": [11.02, 8.85, 1.03], "Sn98": [0.84, 1.53, 6.55], "Sn99": [8.79, 3.51, 10.0], "Sn100": [0.28, 7.73, 8.12], "Sn101": [2.98, 5.4, 8.56], "Sn102": [2.83, 1.33, 9.2], "Sn103": [4.58, 8.09, 3.49], "Sn104": [6.19, 1.75, 1.34], "H105": [4.28, 8.81, 1.6]}}, "gap_in_hse06_ev": 2.38, "gap_in_r2scan_ev": 1.26, "levels": [{"charges": "+1/0", "above_valence_edge_in_hse06_ev": null, "below_conduction_edge_in_hse06_ev": null, "notes_on_hse06": ["Here there is no value, as a carrier is spread over the cell at charge 0."]}, {"charges": "0/−1", "above_valence_edge_in_hse06_ev": null, "below_conduction_edge_in_hse06_ev": null, "notes_on_hse06": ["Here there is no value, as a carrier is spread over the cell at charge 0 and −1."]}], "states_in_hse06": [{"charge": "+1", "unpaired_electrons": 0, "lowest_of_the_charges_tried_at_fermi_levels": "throughout the gap", "formation_energy_in_hse06_ev": -0.46, "formation_energy_in_r2scan_ev": 0.71, "correction_included_in_hse06_ev": 0.06, "bonds_of_the_added_H": "Sn at 1.71 Å", "unpaired_electrons_tried_in_either_method": [0], "starts": {"HSE06": 1, "r²SCAN": 6}, "largest_force_ev_per_angstrom": 0.027, "relaxed_positions_of_atoms_that_moved_over_0.15_angstrom": {"O1": [3.06, 7.62, 2.71], "O17": [9.44, 5.92, 1.59], "O30": [0.86, 6.93, 1.49], "O36": [6.57, 8.46, 2.7], "O51": [0.9, 8.0, 5.26], "O63": [8.98, 7.19, 4.43], "Sn77": [1.15, 7.27, 3.49], "Sn86": [2.86, 7.14, 0.75], "Sn103": [4.81, 7.99, 3.74], "H105": [4.36, 9.29, 1.39]}}, {"charge": "0", "unpaired_electrons": 1, "carriers": "some spread over the cell", "bonds_of_the_added_H": "Sn at 1.71 Å", "atoms_with_most_spin": [{"atom": "Sn77", "spin": 0.03, "from_the_added_atom_angstrom": 4.4, "bonds": "O at 1.94, O at 2.06, O at 2.09, O at 2.10, O at 2.12 Å"}], "unpaired_electrons_tried_in_either_method": [1], "starts": {"HSE06": 2, "r²SCAN": 8}, "largest_force_ev_per_angstrom": 0.023, "relaxed_positions_of_atoms_that_moved_over_0.15_angstrom": {"O1": [3.05, 7.62, 2.71], "O30": [0.85, 6.94, 1.49], "O36": [6.57, 8.45, 2.7], "O41": [4.96, 5.98, 3.98], "O63": [8.99, 7.19, 4.42], "Sn77": [1.13, 7.28, 3.51], "Sn86": [2.85, 7.14, 0.75], "Sn103": [4.8, 7.99, 3.74], "H105": [4.36, 9.29, 1.38]}}, {"charge": "−1", "unpaired_electrons": 0, "carriers": "some spread over the cell", "bonds_of_the_added_H": "Sn at 1.70 Å", "other_minima": [{"uncorrected_energy_over_this_in_hse06_ev": 0.65, "unpaired_electrons": 2}], "unpaired_electrons_tried_in_either_method": [0, 2], "starts": {"HSE06": 2, "r²SCAN": 13}, "largest_force_ev_per_angstrom": 0.025, "relaxed_positions_of_atoms_that_moved_over_0.15_angstrom": {"O1": [3.04, 7.62, 2.72], "O30": [0.84, 6.94, 1.49], "O36": [6.57, 8.45, 2.69], "O41": [4.95, 5.98, 3.98], "Sn77": [1.12, 7.29, 3.53], "Sn86": [2.84, 7.14, 0.76], "Sn103": [4.79, 7.99, 3.73], "H105": [4.37, 9.29, 1.37]}}]}